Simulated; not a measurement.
{"material": "amorphous SiO₂/largely crystalline HfO₂ with an oxide layer of 50% Ba and 50% Sr", "family": "dipole layers between amorphous silica and largely crystalline hafnia", "design": {"dopant": "Ba", "codopant": "Sr", "share": 50}, "added_cations_1e14_per_cm2": {"Ba": 3.63, "Sr": 3.63}, "method": "Learned potentials made this structure. NEP89 quenched the two films, and PET-MAD relaxed them, and then, with every mass set to 25 u, melted the middle of the stack at 5000 K, held it at 3200 K for 4.5 ps, cooled it to 1400 K in 9 ps and then to 100 K, and relaxed it. r²SCAN at 500 eV (PAW, Γ point, dipole correction) then relaxed it for up to 12 steps, towards 0.12 eV/Å. Atoms tagged 0 stayed where the potentials put them, and those tagged 2 moved as one body. The undoped stacks' and crystalline oxides' values were calculated beforehand in the DFT code, with the same PAW files. A threshold shift is the vacuum step of a blank, which is the same stack with a layer of HfO₂, less this stack's.", "check_against_measurements": "This method missed its check: for six elements, differences between mean shifts were 0.32 V off, where 0.25 was allowed and predicting no change gives 0.44. That supports a large change's direction, and not its size. The other quantities are unchecked. No measured shift was compared for Ba. Measured with Sr alone, in other stacks: the most negative of five caps of unknown dose (Kirsch et al., Applied Physics Letters, 2008), whose shifts were 0.25 to 0.6 V in size (Sivasubramani et al., VLSI Symposium 2007).", "limits": "There is no silicon channel, gate metal or fixed charge, and the layer was put at the interface by hand. The potentials have no explicit long-range electrostatics. PET-MAD's energies favour large dipoles more than r²SCAN's do, so it probably exaggerates differences between layers. The slab's free faces can set its gap. The melt's height is fixed by an assumed volume for each oxide, which the added thickness mostly repeats.", "note": "This is one small glass. Its step scatters from glass to glass by 0.6 to 1.2 V, depending on the layer, so only the mean of many is a prediction. A state's shares are as the DFT code divides it among the atoms, and another division would give other shares.", "zero_of_the_shifts": "The blank only adds HfO₂ to HfO₂, which should shift nothing, yet its vacuum step lies 0.26 ± 0.05 V from that of the stack with no layer, for an unknown cause. So the zero of these shifts is unsure by about that much, and those from the blank were mostly more negative than the measured ones.", "threshold_shift_of_all_cells_V": {"mean": -1.174, "standard_error": 0.09, "cells": 127, "mean_from_the_stack_with_no_layer": -0.912}, "r2SCAN": {"vacuum_step_hafnia_less_silica_eV": 1.585, "slab_gap_eV": 2.654, "highest_filled_state_shares": {"O": 0.96, "Si": 0.0, "Hf": 0.04, "Sr": 0.0, "Ba": 0.0}, "lowest_empty_state_shares": {"O": 0.66, "Si": 0.31, "Hf": 0.0, "Sr": 0.01, "Ba": 0.02}, "threshold_shift_V": -3.407, "largest_force_left_eV_per_angstrom": 0.041, "dopants": {"Ba": {"effective_coordination_number": 5.11, "oxygen_bond_angstrom": 2.679, "share_of_its_oxygens_on_Si": 0.52, "share_of_its_oxygens_on_Hf": 0.52}, "Sr": {"effective_coordination_number": 4.59, "oxygen_bond_angstrom": 2.463, "share_of_its_oxygens_on_Si": 0.2, "share_of_its_oxygens_on_Hf": 0.8}}, "Si_O_Si_bridges": 44, "oxygens_on_one_Si": 8, "O_O_bonds": 0}, "structure_from_the_learned_potentials": {"cell_angstrom": [10.5, 10.5, 29.0], "elements": "O O Si O O O O O O Si Si Si Si O O Si O Si O O O Si Si O O Si O O Si O O O O Si O Si Si O O Si O O O O O O O O Si O O O Si O O O O Si Si Si Si O Si Si O O O O O Si O O Hf O O Hf O Hf Hf O O O Hf Hf O O Hf O Hf O Hf O O O Hf O Hf O O O O O Hf O O O O O O O O O O O O O O O O Hf O O Hf Hf O O O Hf O O Hf Hf O O O Hf O O Hf Hf O Hf Hf Hf O Sr Sr Ba O O Sr Ba O O O Ba O Ba Sr O", "tags": "1100100101001000111011101110101010011110011010010110010101100001001110102121212121212111222222121111122122221112111121111112112222112222122121221111111111111111", "positions_angstrom": [[0.15, 5.84, 12.821], [4.522, 9.016, 9.598], [0.344, 5.976, 5.991], [9.718, 9.804, 5.18], [6.932, 3.674, 10.755], [4.152, 6.838, 7.678], [7.251, 0.693, 5.064], [9.452, 4.48, 10.815], [0.529, 8.757, 7.298], [5.268, 10.354, 10.187], [0.458, 9.596, 8.67], [3.5, 6.407, 6.251], [7.369, 7.435, 12.54], [6.832, 5.11, 6.541], [0.654, 3.058, 7.723], [5.507, 4.121, 6.409], [6.817, 10.351, 9.566], [9.845, 8.442, 11.018], [7.868, 5.53, 8.962], [6.113, 8.684, 7.683], [3.002, 2.017, 8.097], [4.282, 2.648, 8.905], [7.878, 4.923, 10.494], [4.323, 5.068, 5.794], [0.543, 9.163, 11.901], [2.064, 9.461, 11.311], [6.138, 3.726, 14.439], [5.189, 3.599, 7.917], [1.444, 1.965, 8.542], [5.562, 2.706, 5.537], [7.514, 6.054, 11.634], [8.28, 10.356, 7.267], [5.321, 10.144, 11.77], [6.818, 10.139, 7.95], [4.544, 0.043, 5.147], [2.221, 3.436, 10.868], [3.07, 1.418, 12.944], [8.406, 8.504, 11.756], [9.673, 9.326, 9.634], [5.759, 1.071, 5.701], [3.595, 9.379, 7.298], [3.184, 8.468, 11.987], [4.838, 1.368, 9.765], [9.48, 6.137, 6.921], [2.492, 2.911, 12.374], [8.721, 3.647, 7.271], [3.735, 7.748, 5.289], [1.757, 9.307, 9.688], [0.486, 8.895, 5.664], [1.302, 2.342, 10.115], [10.312, 6.965, 10.525], [1.92, 6.02, 6.469], [4.563, 8.34, 8.102], [3.658, 3.623, 10.091], [1.916, 9.595, 5.219], [1.545, 4.895, 10.837], [0.292, 7.362, 5.095], [4.675, 8.868, 12.657], [6.012, 2.079, 14.327], [8.717, 0.44, 5.796], [3.476, 9.358, 5.67], [0.119, 4.393, 5.512], [10.071, 3.192, 6.506], [0.109, 5.546, 11.275], [9.642, 1.796, 5.794], [0.574, 0.648, 8.294], [2.204, 0.891, 14.149], [2.709, 0.436, 11.637], [4.599, 1.862, 13.361], [8.234, 5.179, 7.408], [7.603, 7.473, 14.089], [5.866, 0.78, 7.297], [6.618, 5.925, 22.41], [10.499, 4.991, 15.577], [4.87, 7.038, 22.119], [6.563, 6.963, 18.68], [6.617, 4.552, 23.882], [4.87, 4.288, 19.826], [1.371, 3.261, 23.51], [7.975, 5.498, 18.074], [3.12, 4.552, 23.88], [6.574, 0.425, 20.271], [8.37, 8.512, 23.505], [3.22, 1.679, 18.501], [1.372, 9.767, 21.923], [8.158, 2.866, 18.19], [8.376, 4.344, 19.685], [5.937, 1.547, 15.851], [3.118, 5.925, 22.407], [3.119, 9.802, 23.882], [10.12, 0.678, 22.406], [10.119, 4.555, 23.882], [3.12, 2.111, 23.936], [6.62, 7.361, 23.934], [1.365, 9.602, 19.724], [1.371, 4.516, 21.926], [1.219, 6.046, 14.497], [10.059, 5.576, 20.269], [2.924, 5.062, 14.484], [6.615, 8.373, 20.15], [3.151, 8.388, 20.209], [8.368, 4.516, 21.927], [8.37, 3.261, 23.509], [10.374, 3.261, 19.257], [10.12, 2.113, 23.934], [3.119, 7.361, 23.932], [4.87, 1.79, 22.119], [10.12, 7.364, 23.933], [9.914, 1.945, 16.345], [1.766, 5.645, 18.192], [6.616, 5.662, 20.28], [8.368, 9.766, 21.922], [8.215, 0.339, 18.21], [4.858, 0.374, 18.275], [4.892, 8.15, 18.186], [3.149, 0.417, 20.26], [8.369, 7.041, 22.118], [3.196, 5.708, 20.329], [6.637, 3.157, 20.133], [6.563, 1.684, 18.687], [1.934, 8.487, 18.024], [4.98, 2.921, 18.293], [9.916, 1.559, 18.242], [6.619, 0.676, 22.409], [2.779, 2.414, 16.763], [2.954, 3.234, 19.767], [10.119, 9.804, 23.875], [1.371, 8.512, 23.506], [4.869, 9.763, 21.925], [1.371, 1.793, 22.119], [8.402, 9.46, 19.731], [1.325, 4.559, 19.794], [4.87, 4.514, 21.924], [6.62, 2.111, 23.935], [6.62, 9.802, 23.881], [4.87, 8.509, 23.508], [4.852, 5.631, 18.248], [8.369, 1.792, 22.118], [3.119, 0.676, 22.41], [3.192, 7.041, 18.714], [1.369, 7.041, 22.117], [4.858, 9.534, 19.837], [10.119, 5.927, 22.41], [4.87, 3.26, 23.508], [1.26, 7.789, 15.261], [1.199, 2.828, 15.151], [8.36, 3.856, 15.967], [8.207, 1.543, 11.373], [10.03, 0.455, 20.221], [4.597, 9.196, 14.201], [2.633, 9.619, 15.785], [6.929, 9.58, 15.699], [7.266, 1.411, 13.562], [10.153, 8.501, 19.625], [7.891, 8.261, 17.938], [4.942, 4.834, 12.5], [5.726, 7.664, 12.245], [10.183, 7.083, 17.416], [4.367, 4.1, 16.249], [1.346, 0.638, 18.302]]}, "structure_after_r2SCAN": {"cell_angstrom": [10.5, 10.5, 29.0], "elements": "O O Si O O O O O O Si Si Si Si O O Si O Si O O O Si Si O O Si O O Si O O O O Si O Si Si O O Si O O O O O O O O Si O O O Si O O O O Si Si Si Si O Si Si O O O O O Si O O Hf O O Hf O Hf Hf O O O Hf Hf O O Hf O Hf O Hf O O O Hf O Hf O O O O O Hf O O O O O O O O O O O O O O O O Hf O O Hf Hf O O O Hf O O Hf Hf O O O Hf O O Hf Hf O Hf Hf Hf O Sr Sr Ba O O Sr Ba O O O Ba O Ba Sr O", "tags": "1100100101001000111011101110101010011110011010010110010101100001001110102121212121212111222222121111122122221112111121111112112222112222122121221111111111111111", "positions_angstrom": [[0.003, 6.055, 12.646], [4.515, 9.018, 9.585], [0.344, 5.976, 5.991], [9.718, 9.804, 5.18], [6.892, 3.638, 10.657], [4.152, 6.838, 7.678], [7.251, 0.693, 5.064], [9.414, 4.477, 10.754], [0.529, 8.757, 7.298], [5.252, 10.359, 10.176], [0.458, 9.596, 8.67], [3.5, 6.407, 6.251], [7.367, 7.395, 12.502], [6.832, 5.11, 6.541], [0.654, 3.058, 7.723], [5.507, 4.121, 6.409], [6.804, 10.35, 9.558], [9.828, 8.386, 10.939], [7.837, 5.542, 8.936], [6.113, 8.684, 7.683], [3.003, 2.02, 8.094], [4.273, 2.66, 8.923], [7.831, 4.897, 10.461], [4.323, 5.068, 5.794], [0.537, 9.057, 11.836], [2.047, 9.411, 11.275], [5.814, 3.779, 14.319], [5.189, 3.599, 7.917], [1.444, 1.96, 8.539], [5.562, 2.706, 5.537], [7.454, 6.013, 11.594], [8.28, 10.356, 7.267], [5.312, 10.165, 11.753], [6.818, 10.139, 7.95], [4.544, 0.043, 5.147], [2.161, 3.435, 10.867], [2.874, 1.361, 12.94], [8.397, 8.438, 11.684], [9.656, 9.347, 9.602], [5.759, 1.071, 5.701], [3.595, 9.379, 7.298], [3.205, 8.441, 11.909], [4.842, 1.376, 9.754], [9.48, 6.137, 6.921], [2.347, 2.871, 12.361], [8.721, 3.647, 7.271], [3.735, 7.748, 5.289], [1.761, 9.273, 9.644], [0.486, 8.895, 5.664], [1.262, 2.348, 10.09], [10.276, 6.951, 10.294], [1.92, 6.02, 6.469], [4.563, 8.34, 8.102], [3.611, 3.615, 10.096], [1.916, 9.595, 5.219], [1.503, 4.902, 10.813], [0.292, 7.362, 5.095], [4.666, 8.878, 12.625], [5.747, 2.138, 14.334], [8.717, 0.44, 5.796], [3.476, 9.358, 5.67], [0.119, 4.393, 5.512], [10.071, 3.192, 6.506], [0.052, 5.585, 11.152], [9.642, 1.796, 5.794], [0.574, 0.648, 8.294], [1.912, 0.777, 14.031], [2.654, 0.402, 11.58], [4.368, 1.76, 13.427], [8.234, 5.179, 7.408], [7.614, 7.418, 14.045], [5.866, 0.78, 7.297], [6.0, 6.001, 22.126], [10.209, 4.926, 15.31], [4.251, 7.114, 21.835], [5.957, 7.033, 18.375], [5.998, 4.628, 23.598], [4.274, 4.355, 19.569], [0.752, 3.337, 23.226], [7.376, 5.554, 17.78], [2.502, 4.628, 23.597], [5.943, 0.498, 19.941], [7.751, 8.588, 23.222], [2.6, 1.762, 18.255], [0.753, 9.843, 21.64], [7.617, 2.918, 17.967], [7.761, 4.427, 19.429], [5.712, 1.708, 15.894], [2.5, 6.001, 22.124], [2.5, 9.878, 23.598], [9.501, 0.754, 22.122], [9.501, 4.631, 23.599], [2.501, 2.187, 23.653], [6.001, 7.437, 23.651], [0.769, 9.674, 19.466], [0.752, 4.592, 21.642], [0.994, 6.058, 14.381], [9.444, 5.649, 19.972], [2.759, 5.217, 14.182], [5.993, 8.433, 19.843], [2.555, 8.456, 19.946], [7.749, 4.592, 21.643], [7.751, 3.337, 23.226], [9.839, 3.338, 18.937], [9.501, 2.189, 23.65], [2.5, 7.437, 23.649], [4.251, 1.866, 21.836], [9.501, 7.44, 23.65], [9.31, 1.884, 16.082], [1.177, 5.725, 17.906], [6.016, 5.741, 19.981], [7.749, 9.842, 21.638], [7.633, 0.377, 17.924], [4.182, 0.418, 17.945], [4.264, 8.224, 17.873], [2.541, 0.492, 19.981], [7.75, 7.117, 21.835], [2.591, 5.787, 20.046], [6.034, 3.231, 19.817], [5.966, 1.754, 18.331], [1.327, 8.571, 17.792], [4.354, 2.97, 18.066], [9.331, 1.607, 18.027], [6.0, 0.752, 22.126], [2.271, 2.487, 16.471], [2.34, 3.323, 19.499], [9.5, 9.88, 23.592], [0.752, 8.587, 23.222], [4.25, 9.839, 21.641], [0.752, 1.869, 21.835], [7.787, 9.521, 19.472], [0.725, 4.645, 19.528], [4.252, 4.59, 21.64], [6.002, 2.187, 23.652], [6.001, 9.878, 23.597], [4.251, 8.585, 23.224], [4.256, 5.693, 17.971], [7.75, 1.868, 21.834], [2.5, 0.752, 22.126], [2.594, 7.106, 18.457], [0.75, 7.117, 21.834], [4.248, 9.615, 19.551], [9.5, 6.003, 22.126], [4.252, 3.336, 23.224], [1.077, 7.78, 15.147], [0.639, 2.648, 14.94], [7.962, 3.99, 15.829], [8.028, 1.544, 11.452], [9.41, 0.537, 19.929], [4.549, 9.191, 14.157], [2.532, 9.583, 15.79], [6.941, 9.771, 15.54], [7.011, 1.455, 13.592], [9.547, 8.585, 19.352], [7.324, 8.31, 17.662], [4.707, 5.051, 12.475], [5.736, 7.694, 12.202], [9.652, 7.162, 17.156], [3.903, 4.143, 16.05], [0.758, 0.72, 18.034]]}, "run_times": ["melt and quench of 2 cells with the learned potential PET-MAD, 64 runs (160 atoms): 2,020 to 5,320 s each on 4 vCPUs (AMD EPYC, Intel Xeon).", "r²SCAN relaxation, 127 runs (160 atoms): 115 to 1,219 s each on 16 vCPUs (AMD EPYC, Intel Xeon).", "HSE06 single point, 4 runs (160 atoms): 393 to 486 s each on 16 vCPUs (AMD EPYC)."]}